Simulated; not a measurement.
{"formula": "Rb3KAu6S5", "space_group": "P31m", "property": "electric field gradients and quadrupole couplings", "method": {"name": "r²SCAN+rVV10", "program": "dft", "known_error": "These runs use's own PAW data, which differ from the ground state's."}, "notes": ["The gradients are for atoms at rest. Vzz is the tensor's principal value of largest size. A coupling is the size of eQVzz/h, for the isotope's tabulated quadrupole moment Q (Stone, IAEA, INDC(NDS)-0833, 2021). A site's number counts its element's sites in the structure's order.", "Spin–orbit coupling is left out, which can move the gradients at and beside Au. In our tests it moved some heavy elements' by next to nothing, and Bi's in Bi₂Se₃ by over half.", "The remaining notes are on the crystal's structure and ground state.", "The gap in r²SCAN+rVV10 is typically 20 to 30% too narrow, by our tests."], "caution": "Some of these results are doubtful; see the notes after them.", "structure": {"cell": {"a": 10, "c": 4.896}, "sites": [["Rb", "3c", 0.406, 0, 0], ["K", "1a", 0, 0, 0.3145], ["Au", "6d", 0.1722, 0.725, 0.524], ["S", "2b", "1/3", "2/3", 0.274], ["S", "3c", 0.7646, 0, 0.7773]], "relaxed_in": "r²SCAN+rVV10", "starting_structure": "a calculated one, made by putting other elements into a structure from the Materials Project or the Crystallography Open Database and relaxing it with the learned potential PET-OMat"}, "values": {"sites": {"Rb": {"Vzz_1e21_V_per_m2": -2.18, "asymmetry": 0.95, "isotope": "87Rb", "quadrupole_coupling_size_MHz": 7.04, "highest_NQR_line_MHz": 4.02}, "K": {"Vzz_1e21_V_per_m2": -1.41, "asymmetry": 0.0, "isotope": "39K", "quadrupole_coupling_size_MHz": 2.06, "highest_NQR_line_MHz": 1.03}, "Au": {"Vzz_1e21_V_per_m2": -53.2, "asymmetry": 0.11, "Vzz_axis": "towards a neighbouring S", "isotope": "197Au", "quadrupole_coupling_size_MHz": 704, "highest_NQR_line_MHz": 352}, "S1": {"Vzz_1e21_V_per_m2": -4.24, "asymmetry": 0.0, "isotope": "33S", "quadrupole_coupling_size_MHz": 7.11, "highest_NQR_line_MHz": 3.56}, "S2": {"Vzz_1e21_V_per_m2": -12.5, "asymmetry": 0.05, "isotope": "33S", "quadrupole_coupling_size_MHz": 21.0, "highest_NQR_line_MHz": 10.5}}}, "ground_state": {"method": "r²SCAN+rVV10", "program": "dft", "energy_above_hull_meV_per_atom": 24, "magnetic_order": "none"}, "notes_on_the_results": {"notes": ["Among the atoms of Au, Vzz lies along 6 different directions.", "By Löwdin's projections in the DFT code, Au's d orbitals hold 9.69 electrons, and dxy + dx²−y² − (dxz + dyz)/2 − dz² is +0.26, with z along the axis of Vzz. These counts move charge from anions to cations, so they compare only between sites with like neighbours, and to about 0.03 electron. A positive imbalance makes Vzz more positive, but uneven p orbitals, which aren't counted, often outweigh it.", "The gradient at Au is less sure than the known error says. Those of linear gold(I) were 11 to 38% too small, and those of square-planar gold(III) up to 1.9 mm/s off, most of all where the measured one is near zero.", "Where the asymmetry is near 1, Vzz's sign and axis say little."]}, "run_times": {"this_property": ["r²SCAN+rVV10 single point with electric field gradients (15 atoms, 128 k-points): 40 s on 4 vCPUs (Intel Xeon).", "r²SCAN+rVV10 single point (15 atoms, 128 k-points): 97 s on 4 vCPUs (Intel Xeon).", "Together these used 9.1 vCPU-minutes."]}}